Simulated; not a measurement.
{"title": "H* + H* → H₂(g), at neighbouring atoms of two dimers in one row (Ge–H and Ge–H) on Ge(001)-2×1, with one Ga atom as the first atom's partner in its dimer", "sort": "recombinative desorption", "process": "epitaxy on Ge from the vapour, or its doping, pretreatment or contamination", "equation": "H* + H* → H₂(g)", "surface": "Ge(001)-2×1, with one Ga atom as the first atom's partner in its dimer: rows of dimers, eight to a cell. It is clean but for the reacting site. The site is neighbouring atoms of two dimers in one row (Ge and Ge), which each bear H. In the equation, * marks a group on the surface.", "series": [{"series": "recombinative desorption, as a guest atom changes (reaction: H* + H* → H₂(g); crystal: Ge; face: (001)-2×1; cover of the other sites: none; at neighbouring atoms of two dimers in one row (Ge–H and Ge–H))", "what_changes": "a guest atom", "here": "with one Ga atom as the first atom's partner in its dimer"}, {"series": "recombinative desorption, as the crystal changes (reaction: H* + H* → H₂(g); face: (001)-2×1; cover of the other sites: none; site: neighbouring atoms of two dimers in one row; a guest atom: with one Ga atom as the first atom's partner in its dimer)", "what_changes": "the crystal", "here": "Ge, at neighbouring atoms of two dimers in one row (Ge–H and Ge–H)"}, {"series": "recombinative desorption, as the reaction changes (crystal: Ge; face: (001)-2×1; cover of the other sites: none; site: neighbouring atoms of two dimers in one row; a guest atom: with one Ga atom as the first atom's partner in its dimer)", "what_changes": "the reaction", "here": "H* + H* → H₂(g), at neighbouring atoms of two dimers in one row (Ge–H and Ge–H)"}, {"series": "recombinative desorption, as the cover of the other sites changes (reaction: H* + H* → H₂(g); crystal: Ge; face: (001)-2×1; a guest atom: with one Ga atom as the first atom's partner in its dimer; at neighbouring atoms of two dimers in one row (Ge–H and Ge–H))", "what_changes": "the cover of the other sites", "here": "none"}], "method": {"slab": "The slab has 7 atomic layers, and was built at the bulk's r²SCAN+rVV10 lattice constants. Its lowest two layers are held, as is the underside's ending of H. The top's reconstruction and cover were chosen, and weren't tested against others. For this record DFT relaxed all but the 64 held atoms of the slab's 146 (GaGe₁₁₁H₃₄), in a periodic cell of 16.00 by 16.00 Å at 90° (2.56 nm²) that is 22.5 Å high.", "dft": "Plane-wave PAW DFT in our DFT code, with a cutoff of 510 eV (around which the plane waves fade out), the single k-point (0.25, 0.25), Gaussian smearing of 0.02 eV and a dipole correction. Each gas is one molecule in a box, at the same cutoff. Structures were converged on r²SCAN+rVV10's own forces, to 0.03 eV/Å unless a doubt says otherwise, by our optimiser, in which a learned potential only chooses the next point. Each energy is then a single point with a search for lower electronic states, magnetic ones included. The values in HSE06-D3(BJ), rev-vdW-DF2 and RPBE are such single points on r²SCAN+rVV10's structures, and not those methods' own minima or saddles. RPBE has no dispersion term, so can put a state that dispersion binds, as it does a large adsorbed molecule, far too high.", "search": "Paths were searched with the potential PET-MAD (PET-MAD-S 1.6, learned from r²SCAN without spin), with D3(BJ) added. From 1 choice of reacting atoms it relaxed 95 poses with the bonds half made, tried to climb from 1 of them to saddles, and drove the bonds from 10 other starts, and found 11 paths, repeats included. One of the lowest paths was then tried in DFT. Each saddle has a negative curvature in DFT, and was followed down on both sides. A lower path, or another reaction altogether, may exist.", "zero_point_terms": "They are harmonic, from the vibrations of 9 atoms at and around the reacting bonds, with all the others held. Each is for r²SCAN+rVV10's own states, and needn't suit a method whose value is between others.", "warnings": "The optimiser's points go through the program's interface for dynamics, which can warn of a trajectory's energy whenever the search jumps to an unrelated structure. A real change of electronic state at a given structure shows against its single point, and is then listed as a doubt."}, "known_errors": ["This sort of step missed our check against measurements. Against 6 measured barriers to the desorption of H₂ from Si, Ge and diamond, and of HCl and HBr from Ge, with zero-point terms added and the lowest of our mechanisms for each, r²SCAN+rVV10 was off by 0.33 eV on average (15% of their mean size), and too high in 4. On the same structures the error was 0.34 eV (15%) in HSE06-D3(BJ), 0.43 eV (19%) in rev-vdW-DF2, 0.49 eV (21%) in RPBE. Of 8 differences over 0.3 eV between those cases, r²SCAN+rVV10 had the right sign in 8, and was off by 0.63 eV (39%) on average. Most of the references rest on desorption peaks with an assumed prefactor, and are uncertain by about 15%. The largest misses, on diamond, are each for one mechanism. ", "In 94 random steps of this kind, a second search with two to four times the tries found a path more than 0.1 eV lower, or one with no barrier, in 6, where barriers averaged 1.0 eV. Six slower ones hadn't ended, and neither search can find a mechanism that wasn't among its routes.", "On our structures, mostly of non-metals, VASP's single points repeated 133 of r²SCAN+rVV10's barriers to 0.008 eV on average (1% of their mean size), and 159 reaction energies to 0.012 eV (1%). A finer k-mesh moved such values by under 0.01 eV on average (under 1%), and by 0.17 eV at most.", "Energies are electronic ones, extrapolated to no smearing, with no zero-point, thermal or entropy terms and no spin–orbit coupling. They hold for this slab and coverage, and the slab's size wasn't varied for this case."], "doubts": ["Some of these results are doubtful; see the notes after them."], "reacting_bonds": {"site_and_mechanism": "the two groups join and leave", "bonds_to_form": ["H145–H146"], "bonds_to_break": ["Ge11–H145", "Ge15–H146"]}, "outcome": "One saddle was found on the path.", "values": [{"quantity": "barrier", "definition": "The energy of the saddle less that of the surface before the step.", "eV": {"r²SCAN+rVV10": 1.61, "HSE06-D3(BJ)": 1.69, "rev-vdW-DF2": 1.29, "RPBE": 1.35}, "agreement": "The slab's 3 methods with dispersion span 0.40 eV, or 25% of r²SCAN+rVV10's value.", "zero_point_term_to_add_eV": {"r²SCAN+rVV10": -0.1}}, {"quantity": "reverse barrier", "definition": "The energy of the saddle less that of the path's end.", "eV": {"r²SCAN+rVV10": 0.28, "HSE06-D3(BJ)": 0.37, "rev-vdW-DF2": 0.46, "RPBE": 0.54}, "agreement": "The slab's 3 methods with dispersion span 0.18 eV, or 64% of r²SCAN+rVV10's value.", "zero_point_term_to_add_eV": {"r²SCAN+rVV10": -0.02}}, {"quantity": "reaction energy", "definition": "The energy of the products apart less that of the surface before the step. It's negative where the step releases energy. The surface after is the lowest of 3 relaxed forms.", "eV": {"r²SCAN+rVV10": 1.21, "HSE06-D3(BJ)": 1.2, "rev-vdW-DF2": 0.77, "RPBE": 0.66}, "agreement": "The slab's 3 methods with dispersion agree on the sign, and span 0.44 eV, or 36% of r²SCAN+rVV10's value. RPBE, without dispersion, has the same sign as r²SCAN+rVV10.", "zero_point_term_to_add_eV": {"r²SCAN+rVV10": -0.13}}, {"quantity": "reaction energy before anything leaves", "definition": "The energy of the path's end less that of the surface before the step.", "eV": {"r²SCAN+rVV10": 1.34, "HSE06-D3(BJ)": 1.32, "rev-vdW-DF2": 0.83, "RPBE": 0.81}, "agreement": "The slab's 3 methods with dispersion agree on the sign, and span 0.51 eV, or 38% of r²SCAN+rVV10's value. RPBE, without dispersion, has the same sign as r²SCAN+rVV10.", "zero_point_term_to_add_eV": {"r²SCAN+rVV10": -0.08}}, {"quantity": "desorption energy of what leaves", "definition": "The energy of the products apart less that of the path's end. It includes the surface's relaxation afterwards, and no barrier to it was searched for.", "eV": {"r²SCAN+rVV10": -0.12, "HSE06-D3(BJ)": -0.12, "rev-vdW-DF2": -0.06, "RPBE": -0.15}, "agreement": "The slab's 3 methods with dispersion agree on the sign, and span 0.06 eV, or 50% of r²SCAN+rVV10's value. RPBE, without dispersion, has the same sign as r²SCAN+rVV10.", "zero_point_term_to_add_eV": {"r²SCAN+rVV10": -0.05}}], "rate_constants": {"about": "log₁₀ of rates in s⁻¹ over one saddle at one site, by harmonic transition-state theory. Each takes its method's energies, and r²SCAN+rVV10's quantum vibrations of the atoms that the zero-point terms cover, with those under 50 cm⁻¹ raised to that. The spread is that of the methods with dispersion. It isn't the whole error, since tunnelling, other paths, anharmonic motion and the other atoms' entropy are left out. None is given where a barrier is too low for the theory, or from a molecule that the method binds by under 3kT. They haven't been checked against measurements, and aren't rates of growth or etching.", "tables": [{"of": "From the surface before the step over the saddle.", "rates": [{"celsius": 300, "log10_per_second": {"r²SCAN+rVV10": -0.1, "HSE06-D3(BJ)": -0.8, "rev-vdW-DF2": 2.6, "RPBE": 2.1}, "spread_in_decades": 3.4}, {"celsius": 400, "log10_per_second": {"r²SCAN+rVV10": 1.9, "HSE06-D3(BJ)": 1.3, "rev-vdW-DF2": 4.2, "RPBE": 3.8}, "spread_in_decades": 2.9}, {"celsius": 500, "log10_per_second": {"r²SCAN+rVV10": 3.4, "HSE06-D3(BJ)": 2.8, "rev-vdW-DF2": 5.4, "RPBE": 5.0}, "spread_in_decades": 2.6}]}]}, "states": {"about": "All of these are r²SCAN+rVV10's, unless a key names another method. An atom's number is its place in the cell, and a bonded neighbour is any atom within about 1.3 times the sum of the covalent radii, which at a saddle can be a mere contact. Energies count from the surface before the step, with any arriving gas far away. An imaginary wavenumber is from DFT's curvature along a direction that the optimiser's model gave, so its size is a lower limit. Stiff vibrations are the harmonic ones above 1300 cm⁻¹, of the atoms around the reacting bonds alone. Bader's charges are left out where their basins were doubtful, and on a slab with covalent bonds between like atoms, where their signs can mislead. Löwdin's are on another scale, and are too positive by the electrons that their orbitals miss, as their mean shows. Atoms' moments are Hirshfeld's. A slab's gap and edges are those of the whole thin slab at its k-points, surface states and underside included, so they aren't the material's own. Those points omit Γ, so they can overstate even the slab's gap, and serve only to compare states. Where a molecule has no bound empty level, its LUMO is a state of its box. The dipole is the whole cell's, and is positive where its positive end is on top.", "in_order": [{"state": "the surface before the step", "is": "a minimum", "energy_eV": 0.0, "lengths_Å": {"H145–H146": 4.03, "Ge11–H145": 1.54, "Ge15–H146": 1.54}, "stiff_vibrations_per_cm": [2051, 2059], "bonded_neighbours_Å": {"Ge11": "H145 1.54, Ge27 2.45, Ge23 2.45, Ga12 2.47", "Ge15": "H146 1.54, Ge31 2.45, Ge27 2.46, Ge16 2.51", "H145": "Ge11 1.54", "H146": "Ge15 1.54"}, "loewdin_charges_e": {"Ge11": 0.05, "Ge15": 0.11, "H145": -0.01, "H146": -0.02, "mean of all atoms": 0.03}, "moments_muB": {"cell": 1.0, "Ge16": 0.52}, "gap_eV": {"r²SCAN+rVV10": 0.61, "HSE06-D3(BJ)": 0.95}, "band_edges_from_the_vacuum_eV": {"r²SCAN+rVV10": {"highest_filled": -4.93, "lowest_empty": -4.31}, "HSE06-D3(BJ)": {"highest_filled": -5.01, "lowest_empty": -4.06}}, "dipole_e_Å": 0.0}, {"state": "the path's start", "is": "a minimum", "energy_eV": 0.0, "lengths_Å": {"H145–H146": 4.02, "Ge11–H145": 1.54, "Ge15–H146": 1.54}}, {"state": "the saddle", "is": "a saddle", "energy_eV": 1.61, "lengths_Å": {"H145–H146": 0.96, "Ge11–H145": 1.91, "Ge15–H146": 1.9}, "angles_deg": {"Ge11–H145–H146": 136, "Ge15–H146–H145": 133}, "imaginary_wavenumber_per_cm": 372, "stiff_vibrations_per_cm": [1344], "bonded_neighbours_Å": {"Ge11": "H145 1.91, Ge27 2.42, Ge23 2.54, Ga12 2.47", "Ge15": "H146 1.90, Ge27 2.43, Ge31 2.51, Ge16 2.53", "H145": "H146 0.96, Ge11 1.91", "H146": "H145 0.96, Ge15 1.90"}, "loewdin_charges_e": {"Ge11": -0.03, "Ge15": 0.07, "H145": 0.02, "H146": 0.01, "mean of all atoms": 0.03}, "moments_muB": {"cell": 1.0, "Ge16": 0.52}, "gap_eV": {"r²SCAN+rVV10": 0.58, "HSE06-D3(BJ)": 0.91}, "dipole_e_Å": -0.02}, {"state": "the path's end", "is": "a minimum", "energy_eV": 1.34, "lengths_Å": {"H145–H146": 0.75, "Ge11–H145": 3.14, "Ge15–H146": 3.23}, "stiff_vibrations_per_cm": [4352], "bonded_neighbours_Å": {"Ge11": "Ge27 2.50, Ge23 2.52, Ga12 2.51", "Ge15": "Ge27 2.43, Ge31 2.43, Ge16 2.45", "H145": "H146 0.75", "H146": "H145 0.75"}, "loewdin_charges_e": {"Ge11": -0.12, "Ge15": 0.17, "H145": 0.04, "H146": 0.03, "mean of all atoms": 0.03}, "moments_muB": {"cell": 1.0, "Ge16": 0.44}, "gap_eV": {"r²SCAN+rVV10": 0.49, "HSE06-D3(BJ)": 0.77}, "dipole_e_Å": -0.06}, {"state": "the surface after the step", "is": "a minimum", "bonded_neighbours_Å": {"Ge11": "Ga12 2.46, Ge27 2.46, Ge23 2.46", "Ge15": "Ge16 2.52, Ge31 2.52, Ge27 2.53"}, "loewdin_charges_e": {"Ge11": -0.01, "Ge15": -0.09, "mean of all atoms": 0.03}, "moments_muB": {"cell": 1.0, "Ge11": 0.51}, "gap_eV": {"r²SCAN+rVV10": 0.58, "HSE06-D3(BJ)": 0.91}, "band_edges_from_the_vacuum_eV": {"r²SCAN+rVV10": {"highest_filled": -4.94, "lowest_empty": -4.36}, "HSE06-D3(BJ)": {"highest_filled": -5.02, "lowest_empty": -4.11}}, "dipole_e_Å": -0.05}, {"state": "the leaving gas", "is": "a molecule of H₂", "lengths_Å": {"H145–H146": 0.74}, "stiff_vibrations_per_cm": [4434], "bonded_neighbours_Å": {"H145": "H146 0.74", "H146": "H145 0.74"}, "loewdin_charges_e": {"H145": 0.04, "H146": 0.04, "mean of all atoms": 0.04}, "homo_lumo_gap_eV": {"r²SCAN+rVV10": 10.91, "HSE06-D3(BJ)": 11.49}}]}, "structures": {"about": "Positions in Å of the reacting groups and the atoms that hold them, with the vacuum along +z. The slab is periodic in its plane, so two bonded atoms may be printed a cell apart. The minima and saddles are r²SCAN+rVV10's.", "the path's start": "Ge11 8.60 7.97 15.36; Ga12 11.05 8.01 15.02; Ge15 8.77 11.99 15.33; Ge16 11.28 12.07 15.34; Ge23 8.08 5.91 14.14; Ge27 8.08 9.99 14.09; Ge31 8.08 13.98 14.07; H145 8.08 8.01 16.80; H146 8.20 12.03 16.76", "the saddle": "Ge11 8.57 8.14 15.41; Ga12 11.01 8.06 14.99; Ge15 8.77 11.77 15.30; Ge16 11.29 12.04 15.33; Ge23 8.06 5.94 14.25; Ge27 8.12 9.93 13.84; Ge31 8.04 13.91 14.21; H145 8.35 9.55 16.68; H146 8.39 10.51 16.67", "the path's end": "Ge11 8.41 7.92 15.81; Ga12 10.81 7.98 15.10; Ge15 8.90 11.90 14.87; Ge16 11.33 12.04 15.21; Ge23 8.11 6.01 14.20; Ge27 8.04 9.75 14.14; Ge31 8.05 14.03 14.06; H145 8.17 10.32 17.81; H146 8.28 11.05 17.93"}, "notes_on_the_results": {"doubts": ["The products apart lie below the path's end, so the surface or the molecule has rearranged, and the desorption energy is no plain binding energy."]}, "run_times": ["relaxations with the learned potential PET-MAD and D3(BJ) (146 atoms): 48 s on 8 vCPUs (AMD EPYC).", "r²SCAN+rVV10 relaxation in our DFT code, with the learned potential PET-MAD choosing the steps, 3 runs (144 to 146 atoms): 609 to 1,217 s each on 16 vCPUs (AMD EPYC, Intel Xeon).", "r²SCAN+rVV10 single point in our DFT code, with a search for lower electronic states, 9 runs (144 to 146 atoms): 343 to 859 s each on 16 vCPUs (AMD EPYC, Intel Xeon).", "search for the step's paths with the learned potential PET-MAD and D3(BJ) (146 atoms): 673 s on 16 vCPUs (Intel Xeon).", "a run of our DFT code that needed more memory, 7 runs (144 to 146 atoms): 383 to 5,238 s each on 16 vCPUs (AMD EPYC, Intel Xeon).", "r²SCAN+rVV10 relaxation in our DFT code, with the learned potential PET-MAD choosing the steps, 3 runs (144 to 146 atoms): 315 to 527 s each on 32 vCPUs (AMD EPYC).", "r²SCAN+rVV10 search for saddles and their ends in our DFT code, with the learned potential PET-MAD choosing the steps (146 atoms): 5,105 s on 32 vCPUs (Intel Xeon).", "r²SCAN+rVV10 relaxation of a molecule in our DFT code, with the learned potential PET-MAD choosing the steps (2 atoms): 41 s on 8 vCPUs (Intel Xeon).", "r²SCAN+rVV10 single point of a molecule in our DFT code, with a search for lower electronic states (2 atoms): 21 s on 8 vCPUs (AMD EPYC 9755).", "rev-vdW-DF2 single point of a molecule in our DFT code, with a search for lower electronic states (2 atoms): 16 s on 8 vCPUs (Intel Xeon).", "RPBE single point of a molecule in our DFT code, with a search for lower electronic states (2 atoms): 8 s on 8 vCPUs (Intel Xeon).", "HSE06-D3(BJ) single point of a molecule in our DFT code, with a search for lower electronic states (2 atoms): 9 s on 8 vCPUs (AMD EPYC 9755).", "rev-vdW-DF2 single point in our DFT code, with a search for lower electronic states (146 atoms): 194 s on 16 vCPUs (AMD EPYC).", "RPBE single point in our DFT code, with a search for lower electronic states (146 atoms): 259 s on 16 vCPUs (AMD EPYC).", "HSE06-D3(BJ) single point in our DFT code, with a search for lower electronic states (146 atoms): 35 s on one H100.", "rev-vdW-DF2 single points on 3 structures in our DFT code, with a search for lower electronic states (146 atoms): 1,883 s on 16 vCPUs (Intel Xeon).", "RPBE single points on 3 structures in our DFT code, with a search for lower electronic states (146 atoms): 769 s on 16 vCPUs (AMD EPYC).", "HSE06-D3(BJ) single points on 3 structures in our DFT code, with a search for lower electronic states (146 atoms): 104 s on one H100.", "r²SCAN+rVV10 force constants by finite differences in our DFT code, 3 runs (144 to 146 atoms): 2,242 to 4,100 s each on 32 vCPUs (AMD EPYC 9755, Intel Xeon).", "r²SCAN+rVV10 force constants by finite differences in our DFT code (2 atoms): 40 s on 8 vCPUs (Intel Xeon).", "r²SCAN+rVV10 force constants by finite differences in our DFT code (146 atoms): 6,012 s on 16 vCPUs (Intel Xeon Platinum 8488C)."]}